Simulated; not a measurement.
{"formula": "Cs3SmEr2S6", "space_group": "C2/m", "property": "Bader charges", "method": {"name": "r²SCAN+rVV10, with Bader's analysis of the density", "program": "our DFT code", "known_error": "In our tests on ten compounds of lanthanides with 4f in the core, our DFT code's charge on the lanthanide was 0.03 to 0.08 e higher than VASP's, and no other element's differed by more."}, "notes": ["A Bader charge is not an oxidation state: in a salt it's usually smaller, and in an alloy it also counts how the atoms share the space.", "Our own script averages the atoms' charges, and gives any maximum of the density on a bond between two like atoms of a non-metal or metalloid to those atoms.", "The remaining notes are on the crystal's structure and ground state.", "Sm and Er are calculated as trivalent, with their 4f electrons held in the core, so those moments and levels are left out. Their PAW files are pslibrary's, regenerated with an added f projector that was set by agreement with VASP.", "Sm's empty 4f level may really lie below the conduction band, and narrow the gap.", "The gap in r²SCAN+rVV10 is usually too narrow, unless a real 4f level lies inside it."], "structure": {"cell": {"a": 7.03, "b": 12.175, "c": 8.356, "beta": 106.29}, "sites": [["Cs", "2a", 0, 0, 0], ["Cs", "4g", 0, 0.3348, 0], ["Sm", "2d", 0, 0.5, 0.5], ["Er", "4h", 0, 0.1668, 0.5], ["S", "4i", 0.2197, 0, 0.6825], ["S", "8j", 0.2317, 0.3294, 0.6832]], "relaxed_in": "r²SCAN+rVV10", "starting_structure": "a calculated one from the Alexandria database"}, "values": {"mean_charges_e": {"Cs": 0.79, "Sm": 1.96, "Er": 1.98, "S": -1.38}, "mean_basin_volumes_Å3": {"Cs": 34.8, "Sm": 17.9, "Er": 15.1, "S": 31.8}}, "ground_state": {"method": "r²SCAN+rVV10", "program": "our DFT code", "energy_above_hull_meV_per_atom": 5, "magnetic_order_without_4f_moments": "none"}, "run_times": {"this_property": ["Our DFT code, r²SCAN+rVV10 single point with Bader charges (12 atoms, 108 k-points): 13 s on 16 vCPUs (Intel Xeon)."]}}